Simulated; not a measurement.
{"formula": "Pt2CuIn", "space_group": "P4/mmm", "property": "electron–phonon coupling and superconductivity", "method": {"name": "Harmonic phonons and their coupling to the electrons by linear response in PBEsol, with spin–orbit coupling, and then the isotropic Eliashberg equations, with an assumed μ* of 0.13, the conventional value (arXiv:cond-mat/9604124), which we take at the phonons' root mean square energy", "program": "dft", "known_error": "In our tests on 11 heavy superconductors it gave 0.4 to 3.4 times the measured transition temperatures, and typically 0.8 times."}, "notes": ["The mesh of phonons stands for a supercell 11 Å wide. The electrons' smearing of 0.4 eV, with which the phonons were calculated, can hide a weak charge-density wave. For the sums over the Fermi surface, the phonons and their coupling were interpolated onto a much denser mesh.", "A transition temperature of zero means that none was found down to 0.1 K.", "It's in PBEsol since we don't run r²SCAN's linear response with spin–orbit coupling.", "The remaining notes are on the crystal's structure and ground state.", "A real form can lie above another if it is made at high pressure or temperature. DFT can also misrank two forms, as r²SCAN puts rutile above anatase, and hcp Co above bcc."], "caution": "Some of these results are doubtful; see the notes after them.", "structure": {"cell": {"a": 4.042, "c": 3.774}, "sites": [["Pt", "2e", 0, 0.5, 0.5], ["Cu", "1a", 0, 0, 0], ["In", "1c", 0.5, 0.5, 0]], "relaxed_in": "r²SCAN", "starting_structure": "a calculated one from the Materials Project"}, "values": {"electron_phonon_coupling_lambda": 0.15, "lambda_by_the_element_that_moves": {"Pt": 0.1, "Cu": 0.03, "In": 0.03}, "three_lowest_branches_share_of_lambda_percent": 48, "most_strongly_coupled_share_of_the_zone_that_gives_half_of_lambda_percent": 37, "superconducting_temperature_K": 0.0, "superconducting_temperature_at_other_mu_star_K": {"0.10": 0, "0.16": 0}, "superconducting_temperature_anisotropic_K": 0.0, "sommerfeld_coefficient_with_phonon_enhancement_mJ_per_K2_per_mol_of_formula_units": 2.9, "states_of_both_spins_at_fermi_level_per_eV_per_atom": 0.27, "plasma_energy_eV": 4.7, "root_mean_square_fermi_speed_1e6_m_per_s": 0.69, "coupling_weighted_logarithmic_mean_phonon_energy_meV": 11, "coupling_weighted_root_mean_square_phonon_energy_meV": 13, "lambda_times_mean_square_phonon_energy_meV2": 27, "phonon_energy_below_which_half_of_lambda_lies_meV": 12, "highest_phonon_energy_meV": 28}, "ground_state": {"method": "r²SCAN", "program": "dft", "energy_above_hull_meV_per_atom": 9, "magnetic_order": "none"}, "notes_on_the_results": {"notes": ["The values aren't for the structure given, but for the one to which it relaxes again in PBEsol without spin–orbit coupling, where its volume is 1.6% smaller.", "With an eighth of the points on the mesh for the Fermi surface, λ comes out within 1%. The full mesh's density of states is within 3% of the converged one. The phonons' own mesh wasn't refined. The phonons were calculated directly at none of the wavevectors that would double the primitive cell, so an instability there could be missed.", "The remaining notes are on the crystal's structure and ground state.", "The crystal lies 9 meV per atom above another structure of this formula, one from OQMD in space group I4/mmm."]}, "run_times": {"this_property": ["PBEsol single point (4 atoms, 128 k-points): 4 s on 4 vCPUs (AMD EPYC).", "PBEsol relaxation, 2 runs (4 atoms): 10 s (588 k-points, 7 steps) and 21 s (3,528 k-points, 5 steps) on 4 vCPUs (AMD EPYC).", "PBEsol+SOC DFPT electron–phonon coupling with its ground state, Boltzmann resistivity and Eliashberg equations (4 atoms, 9×9×9 k-mesh, 3×3×3 q-mesh, 22×22×22 fine k- and q-mesh): 10 min on 60 vCPUs (Intel Xeon).", "Together these used 11 vCPU-hours."]}}